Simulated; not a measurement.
{"formula": "Ni3RhSe4", "space_group": "P-43m", "property": "Bader charges", "method": {"name": "r²SCAN, with Bader's analysis of the density", "program": "our DFT code", "known_error": "In our tests on over 100 crystals, our DFT code's and VASP's mean charges of an element differed by 0.01 e in the median, and by about 0.3 e at most, in perchlorates, where our DFT code's match a calculation with all the electrons."}, "notes": ["A Bader charge is not an oxidation state: in a salt it's usually smaller, and in an alloy it also counts how the atoms share the space.", "Our own script averages the atoms' charges, and gives any maximum of the density on a bond between two like atoms of a non-metal or metalloid to those atoms.", "Electrons between the atoms, as in an electride, count as an atom's unless the density has a maximum there."], "values": {"mean_charges_e": {"Ni": 0.39, "Rh": 0.04, "Se": -0.3}, "mean_basin_volumes_Å3": {"Ni": 12.3, "Rh": 15.9, "Se": 23.0}}, "structure": {"cell": {"a": 5.254}, "sites": [["Ni", "3c", 0, 0.5, 0.5], ["Rh", "1b", 0.5, 0.5, 0.5], ["Se", "4e", 0.2315, 0.2315, 0.2315]], "relaxed_in": "r²SCAN", "starting_structure": "a calculated one from the Alexandria database"}, "ground_state": {"method": "r²SCAN", "program": "our DFT code", "energy_above_hull_meV_per_atom": 103, "magnetic_order": "none"}, "run_times": {"this_property": ["Our DFT code, r²SCAN single point with Bader charges (8 atoms, 686 k-points): 20 s on 4 vCPUs (AMD EPYC)."]}}